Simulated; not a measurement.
{"formula": "SrMg9In3", "space_group": "C2/m", "property": "relaxed structure and formation energy", "method": {"name": "r²SCAN", "program": "dft", "known_error": "On alloys and other crystals with few anions or none in our tests, it missed measured formation enthalpies by 0.05 eV per atom and volumes by 1.5% on average. Its competing phases and elements may have used any of our builds. Put on one zero, their energies agreed within 0.13 meV per atom in nine of ten, but about one magnetic run in fifty ended in another state."}, "notes": ["A learned potential took the relaxation's first steps, and DFT finished it. No distortion of lower symmetry was looked for, except any that an order of spins or orbitals brings, so the crystal may be unstable against one.", "The hull is built from a list of measured and predicted phases of these elements, in the same method. Most of those were relaxed by a learned potential and then loosely by DFT, which in a few left the potential's cell as it was.", "The states at the Fermi level are averaged over about 0.1 eV.", "A label such as Mg1 counts that element's sites, in the structure's order.", "The formation energy is relative to fcc Sr (ferromagnetic in r²SCAN, unlike the real metal; the moments lower that metal by about 8 meV per Sr atom), hcp Mg and tetragonal In.", "Our list of phases has no other structure of this formula, so none was compared."], "values": {"formation_energy_eV_per_atom": -0.149, "energy_above_hull_meV_per_atom": 32, "cohesive_energy_eV_per_atom": 2.02, "band_gap_eV": 0.0, "states_at_fermi_level_per_eV_per_atom": 0.36, "unenhanced_sommerfeld_coefficient_mJ_per_K2_per_mol_of_atoms": 0.84, "density_g_per_cm3": 3.4, "volume_Å3_per_atom": 24.46, "magnetic_order": "none", "dimensions_of_bonding": 3, "is_polar": false, "nearest_neighbours_Å": {"Mg–Mg": 2.97, "Mg–In": 2.99, "Sr–Mg": 3.65}, "neighbours": {"Sr": "14 Mg at 3.65 to 3.94 Å and 6 In (4 at 3.93 and 2 at 3.94 Å)", "Mg1": "8 Mg (4 at 3.00 and 4 at 3.15 Å), 2 In at 3.01 Å and 2 Sr at 3.94 Å [icosahedron]", "Mg2": "3 In (2 at 2.99 and 1 at 3.00 Å), 7 Mg at 3.00 to 3.36 Å and 2 Sr at 3.74 and 3.75 Å [distorted icosahedron]", "Mg3": "10 Mg at 2.97 to 3.73 Å, 3 In (1 at 3.16, 1 at 3.18 and 1 at 3.19 Å) and 1 Sr at 3.65 Å", "In1": "10 Mg (4 at 3.00, 2 at 3.01 and 4 at 3.19 Å) and 2 Sr at 3.94 Å [icosahedron]", "In2": "8 Mg (4 at 2.99, 2 at 3.16 and 2 at 3.18 Å), 2 In at 3.01 Å and 2 Sr at 3.93 Å [icosahedron]"}, "lowest_mixture_of_other_formulas": [{"formula": "SrMg2In2", "space_group": "I4/mmm", "share_of_atoms": 0.385, "formation_energy_eV_per_atom": -0.382, "structure_is_from": "the Materials Project"}, {"formula": "Mg3In", "space_group": "Pm-3m", "share_of_atoms": 0.308, "formation_energy_eV_per_atom": -0.111, "structure_is_from": "the Materials Project"}, {"formula": "Mg", "share_of_atoms": 0.308}], "energy_above_that_mixture_meV_per_atom": 32}, "structure": {"cell": {"a": 6.024, "b": 14.504, "c": 7.87, "beta": 112.37}, "sites": [["Sr", "2a", 0, 0, 0], ["Mg", "2c", 0, 0, 0.5], ["Mg", "8j", 0.1088, 0.391, 0.2166], ["Mg", "8j", 0.1721, 0.178, 0.3554], ["In", "2d", 0, 0.5, 0.5], ["In", "4e", 0.25, 0.25, 0]], "relaxed_in": "r²SCAN", "before_relaxation": {"source": "a calculated one from the Alexandria database", "space_group": "C2/m", "cell": {"a": 6.046, "b": 14.663, "c": 7.878, "beta": 111.78}, "sites": [["Sr", "2a", 0, 0, 0], ["Mg", "2c", 0, 0, 0.5], ["Mg", "8j", 0.1107, 0.3923, 0.2166], ["Mg", "8j", 0.1716, 0.1771, 0.3582], ["In", "2d", 0, 0.5, 0.5], ["In", "4e", 0.25, 0.25, 0]]}}, "notes_on_the_results": {"notes": ["The relaxed crystal is itself among the listed phases, one from Alexandria.", "No moments survive from a start with parallel spins."]}, "run_times": {"relaxation_and_ground_state": ["The learned potential PET-MAD, first guess at the structure, which DFT may not use (13 atoms): 12 s on 4 vCPUs (AMD EPYC).", "r²SCAN single point, 2 runs (13 atoms): 15 s (108 k-points, light settings) and 25 s (40 k-points, spin-polarised) on 4 vCPUs (AMD EPYC).", "r²SCAN single point, 2 runs (13 atoms): 12 s (108 k-points, spin-polarised, light settings) and 17 s (375 k-points) on 16 vCPUs (AMD EPYC).", "r²SCAN relaxation, 2 runs (13 atoms): 15 s (144 k-points, 6 steps) and 31 s (375 k-points, 4 steps) on 16 vCPUs (AMD EPYC).", "r²SCAN single point with band energies (13 atoms, 192 k-points, bands at 243 k-points): 22 s on 16 vCPUs (AMD EPYC).", "Together these used 29 vCPU-minutes."]}}